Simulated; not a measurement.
{"formula": "CuPuCl6", "space_group": "C2/m", "property": "band gap", "method": {"name": "HSE06, without phonons or spin–orbit coupling", "program": "dft", "known_error": "We have no test on such magnets, and in our tests on four magnetic dioxides of actinides HSE06 missed the measured gap by 0.3 eV on average."}, "notes": ["The least direct gap is taken within one spin.", "Spin–orbit coupling, which is left out, splits a partly filled f shell, and may change this gap markedly.", "Coordinates of k are in the reciprocal axes of the conventional cell.", "The remaining notes are on the crystal's structure and ground state.", "r²SCAN binds monovalent Cu in halides too weakly against divalent Cu and the metal, by 0.3 to 0.5 eV for each Cu atom in our tests against measurement. So it makes the real CuCl, CuBr and CuI unstable, and halides with less Cu too stable.", "A partly filled 5f shell has several states in r²SCAN, and a calculation can end in one that is up to 0.1 eV per atom above the lowest, with another gap and another ranking of the magnetic orders.", "r²SCAN puts the filled 5f levels of plutonium too high and the empty ones too low, so the real gap may be much wider than r²SCAN's, as it was by 1.5 to 2 eV in our tests of three dioxides.", "r²SCAN+rVV10 can choose the wrong magnetic order, or give one to a crystal that really has none."], "caution": "The crystal's structure or ground state is in some doubt; see the notes after the results.", "structure": {"cell": {"a": 6.458, "b": 10.533, "c": 6.417, "beta": 110.4}, "sites": [["Cu", "2a", 0, 0, 0], ["Pu", "2d", 0, 0.5, 0.5], ["Cl", "4i", 0.2655, 0, 0.7441], ["Cl", "8j", 0.2133, 0.1572, 0.2243]], "relaxed_in": "r²SCAN+rVV10", "starting_structure": "a calculated one from the Alexandria database"}, "values": {"band_gap_eV": 2.49, "gap_type": "between opposite spins", "valence_top_at": "zone-boundary point k = (0, 1, 0)", "conduction_bottom_at": "zone-boundary point k = (0.5, 0.5, −0.5)", "least_direct_gap_eV": 2.71, "least_direct_gap_at": "zone-boundary point k = (0.5, 0.5, −0.5)", "band_gap_with_spin_orbit_eV": null}, "ground_state": {"method": "r²SCAN+rVV10", "program": "dft", "energy_above_hull_meV_per_atom": 49, "band_gap_eV": 0.79, "band_gap_with_spin_orbit_eV": 0.66, "magnetic_order": "ferrimagnetic"}, "notes_on_the_results": {"notes": ["The valence top is in the minority spin, and the conduction bottom in the other.", "HSE06 with spin–orbit coupling isn't set up here for magnets. The change that the coupling makes in r²SCAN+rVV10 would leave a gap of 2.36 eV, but what it does to this partly filled shell there needn't hold in HSE06.", "The remaining notes are on the crystal's structure and ground state.", "The ground state's moments on plutonium are the spins alone, without the orbital moments that spin–orbit coupling brings. The real moments on plutonium, and their order, may be quite different, or they may vanish."]}, "run_times": {"this_property": ["HSE06 single point with band energies, 2 runs (8 atoms, 36 k-points, bands at 6 k-points, spin-polarised): 85 s to 2.7 min each on 16 vCPUs.", "PBEsol+U single point, 2 runs (8 atoms, 18 k-points, spin-polarised): 5 to 19 s each on 4 vCPUs.", "PBEsol+U search for the lowest filling of the orbitals (8 atoms, 18 k-points, spin-polarised, light settings): 33 s on 4 vCPUs (Intel Xeon).", "Together these used 69 vCPU-minutes."]}}